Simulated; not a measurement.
{"formula": "K3UV2Se6", "space_group": "C2/m", "property": "effective masses", "method": {"name": "r²SCAN+rVV10 without spin–orbit coupling or phonons, as the bare bands' conductivity masses, averaged over each edge's carriers at 300 K", "program": "The DFT code and BoltzTraP2 26.3.1"}, "notes": ["A carrier's mass is the harmonic mean over directions.", "The distance to the next band is the least at one k-point, among the states within 0.1 eV of the edge.", "A density-of-states mass is that of one band with both spins which would hold as many carriers.", "The moments are held in their order, which a real crystal may have lost at 300 K. Another order, even of nearly the same energy, can halve or double a heavy mass.", "In reality an actinide's 5f bands are much changed by spin–orbit coupling and by correlation, which are left out, so the figures for any edge that is made of them are only a rough guide.", "Coordinates of k are in the reciprocal axes of the conventional cell.", "The remaining notes are on the crystal's structure and ground state.", "A partly filled 5f shell has several states in r²SCAN, and a calculation can end in one that is up to 0.1 eV per atom above the lowest, with another gap and another ranking of the magnetic orders.", "The ground state's moments on uranium are the spins alone, without the orbital moments that spin–orbit coupling brings. The real moments on uranium, and their order, may be quite different, or they may vanish.", "r²SCAN puts the filled 5f levels of uranium too high and the empty ones too low, so the real gap may be much wider than r²SCAN's.", "r²SCAN+rVV10 can choose the wrong magnetic order, or give one to a crystal that really has none."], "caution": "Some of these results are doubtful; see the notes after them.", "structure": {"cell": {"a": 6.821, "b": 11.811, "c": 7.878, "beta": 106.83}, "sites": [["K", "2a", 0, 0, 0], ["K", "4g", 0, 0.3367, 0], ["U", "2d", 0, 0.5, 0.5], ["V", "4h", 0, 0.1669, 0.5], ["Se", "4i", 0.2144, 0, 0.6944], ["Se", "8j", 0.2404, 0.3249, 0.6956]], "relaxed_in": "r²SCAN+rVV10", "starting_structure": "a calculated one from the Alexandria database"}, "values": {"electron_mass_mₑ": 5.5, "electron_masses_by_direction_mₑ": {"at 17° from [10−1]": 3.4, "along b": 6.9, "at 9° from [101]": 9.6}, "electron_density_of_states_mass_mₑ": 8.9, "effective_density_of_conduction_states_at_300_K_per_cm3": 6.7e+20, "conduction_bottom_at": "near k = (0.4, 0.06, −0.12)", "distance_to_the_next_conduction_band_of_its_spin_eV": 0.0, "distance_to_the_conduction_bottom_of_the_other_spin_eV": 0.75, "hole_mass_mₑ": 4.5, "hole_masses_by_direction_mₑ": {"at 8° from the normal to the bc plane": 3.5, "along b": 3.5, "at 8° from c": 9.9}, "hole_density_of_states_mass_mₑ": 5.5, "effective_density_of_valence_states_at_300_K_per_cm3": 3.2e+20, "valence_top_at": "near k = (0, 0.42, 0.5)", "distance_to_the_next_valence_band_of_its_spin_eV": 0.04, "distance_to_the_valence_top_of_the_other_spin_eV": 1.09}, "ground_state": {"method": "r²SCAN+rVV10", "program": "dft", "energy_above_hull_meV_per_atom": 0, "magnetic_order": "ferromagnetic", "kind_of_order_is_decided_in_this_method": false}, "notes_on_the_results": {"notes": ["HSE06 puts the conduction bottom near k = (0, 0.67, 0), so the electrons' masses may differ from these.", "The gap of these bands, 0.61 eV, is well under HSE06's, 1.34, so their edges may be other states than the real ones, or have other shapes.", "The remaining notes are on the crystal's structure and ground state.", "The magnetic order is undecided, since an order that lay near or below parallel spins in rougher runs has no final run on this structure."], "on_the_method": {"known_error": "We have no test on magnets or on bands as narrow as its electrons' and holes', whose masses depend strongly on the functional, and whose real carriers often hop as small polarons."}}, "run_times": {"this_property": ["r²SCAN+rVV10 single point with band energies, 6 runs (12 atoms, 144 k-points, spin-polarised): from 39 s (bands at 1 k-point) to 1.9 min (bands at 320 k-points) on 16 vCPUs (Intel Xeon), summing to 8.1 min.", "BoltzTraP2, band interpolation and Boltzmann transport (12 atoms, 10 bands, 610 irreducible k-points): 17 s on 4 vCPUs (AMD EPYC).", "Together these used 2.2 vCPU-hours."]}}